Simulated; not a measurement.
{"title": "Be (adatom) + Al (top layer) → Be (top layer) + Al (adatom), on AlAs(110), with its path", "sort": "an adatom's exchange into the top layer", "process": "epitaxy on AlAs from the vapour, or its doping, pretreatment or contamination", "equation": "Be (adatom) + Al (top layer) → Be (top layer) + Al (adatom)", "surface": "AlAs(110): unreconstructed, and the face of cleavage rather than the usual one of growth. It is clean. Before the step it holds one adatom, in the lowest place that was found outside the top layer. The displaced atom ends wherever the lowest path that was found leaves it, which needn't be its own lowest place.", "series": [{"series": "an adatom's exchange into the top layer, as the dopant changes (its sublattice: cation sites; crystal: AlAs; face: (110); cover: none)", "what_changes": "the dopant", "here": "Be"}, {"series": "an adatom's exchange into the top layer, as the crystal changes (dopant: Be; its sublattice: cation sites; face: (110); cover: none)", "what_changes": "the crystal", "here": "AlAs"}], "method": {"slab": "The slab has 5 atomic layers, and was built at the bulk's r²SCAN+rVV10 lattice constants. Its lowest layer is held, as is the underside's ending of H. The top's reconstruction and cover were chosen, and weren't tested against others. For this record DFT relaxed all but the 24 held atoms of the slab's 73 (Al₃₀BeAs₃₀H₁₂), in a periodic cell of 12.02 by 11.33 Å at 90° (1.36 nm²) that is 22.5 Å high.", "dft": "Plane-wave PAW DFT in our DFT code, with a cutoff of 510 eV (around which the plane waves fade out), a 2×2 mesh of k-points shifted from Γ by 0.5 and 0.5 of a step, Gaussian smearing of 0.02 eV and a dipole correction. Structures were converged on r²SCAN+rVV10's own forces, to 0.03 eV/Å unless a doubt says otherwise, by our optimiser, in which a learned potential only chooses the next point. Each energy is then a single point with a search for lower electronic states, magnetic ones included. The values in HSE06-D3(BJ), rev-vdW-DF2 and RPBE are such single points on r²SCAN+rVV10's structures, and not those methods' own minima or saddles. RPBE has no dispersion term, so can put a state that dispersion binds, as it does a large adsorbed molecule, far too high.", "search": "Paths were searched with the potential PET-MAD (PET-MAD-S 1.6, learned from r²SCAN without spin), with D3(BJ) added. It relaxed 32 chains of images to 2 given ends, and found 32 paths, repeats included. 3 of the lowest paths were then tried in DFT. The record gives one that runs downhill from the gas if there is one, and otherwise the lowest, preferring those without side reactions. Each saddle has a negative curvature in DFT, and was followed down on both sides. A lower path, or another reaction altogether, may exist.", "zero_point_terms": "They are harmonic, from the vibrations of 6 atoms at and around the reacting bonds, with all the others held. Each is for r²SCAN+rVV10's own states, and needn't suit a method whose value is between others.", "warnings": "The optimiser's points go through the program's interface for dynamics, which can warn of a trajectory's energy whenever the search jumps to an unrelated structure. A real change of electronic state at a given structure shows against its single point, and is then listed as a doubt."}, "known_errors": ["This sort of step hasn't been checked against measurements. Where 17 of our saddles' energies from the gas were set against experiments, mostly for small molecules on silicon and metals, r²SCAN+rVV10 was off by 0.38 eV on average (70% of their mean size), and too low in 16. On the same structures the error was 0.30 eV (55%) in rev-vdW-DF2, 0.28 eV (51%) in RPBE.", "In 94 random steps of this kind, a second search with two to four times the tries found a path more than 0.1 eV lower, or one with no barrier, in 6, where barriers averaged 1.0 eV. Six slower ones hadn't ended, and neither search can find a mechanism that wasn't among its routes.", "On our structures, mostly of non-metals, VASP's single points repeated 133 of r²SCAN+rVV10's barriers to 0.008 eV on average (1% of their mean size), and 159 reaction energies to 0.012 eV (1%). A finer k-mesh moved such values by under 0.01 eV on average (under 1%), and by 0.17 eV at most.", "Energies are electronic ones, extrapolated to no smearing, with no zero-point, thermal or entropy terms and no spin–orbit coupling. They hold for this slab and coverage, and the slab's size wasn't varied for this case."], "reacting_bonds": {"site_and_mechanism": "the Be adatom takes a top Al atom's place, and pushes it out onto the surface"}, "outcome": "Three saddles were found on the path.", "values": [{"quantity": "barrier", "definition": "The energy of saddle 2 less that of the surface before the step. It's the path's largest rise from a minimum to a later saddle.", "eV": {"r²SCAN+rVV10": 0.6, "HSE06-D3(BJ)": 0.55, "rev-vdW-DF2": 0.45, "RPBE": 0.42}, "agreement": "The slab's 3 methods with dispersion span 0.15 eV, or 25% of r²SCAN+rVV10's value.", "zero_point_term_to_add_eV": {"r²SCAN+rVV10": -0.01}}, {"quantity": "reverse barrier", "definition": "The energy of saddle 2 less that of the path's end. It's the largest such rise on the way back from the path's end.", "eV": {"r²SCAN+rVV10": 0.69, "HSE06-D3(BJ)": 0.75, "rev-vdW-DF2": 0.77, "RPBE": 0.7}, "agreement": "The slab's 3 methods with dispersion span 0.08 eV, or 12% of r²SCAN+rVV10's value.", "zero_point_term_to_add_eV": {"r²SCAN+rVV10": 0.0}}, {"quantity": "reaction energy", "definition": "The energy of the path's end less that of the surface before the step. It's negative where the step releases energy. The product is the minimum in which this path ends, and may not be the lowest.", "eV": {"r²SCAN+rVV10": -0.1, "HSE06-D3(BJ)": -0.2, "rev-vdW-DF2": -0.32, "RPBE": -0.28}, "agreement": "The slab's 3 methods with dispersion agree on the sign, and span 0.22 eV. RPBE, without dispersion, has the same sign as r²SCAN+rVV10.", "zero_point_term_to_add_eV": {"r²SCAN+rVV10": -0.01}}, {"quantity": "reaction energy to the lowest product found", "definition": "The same equation's energy, to the lowest product of this equation alone that DFT met in its search for paths, relaxed again. This case's series take this value. In it Al7 is bonded to As4, As6, Al1 and As13; Be73 is bonded to As19, As6 and As4.", "eV": {"r²SCAN+rVV10": -0.91, "HSE06-D3(BJ)": -0.95, "rev-vdW-DF2": -0.93, "RPBE": -0.95}, "agreement": "The slab's 3 methods with dispersion agree on the sign, and span 0.04 eV, or 4% of r²SCAN+rVV10's value. RPBE, without dispersion, has the same sign as r²SCAN+rVV10."}], "rate_constants": {"about": "log₁₀ of rates in s⁻¹ over one saddle at one site, by harmonic transition-state theory. Each takes its method's energies, and r²SCAN+rVV10's quantum vibrations of the atoms that the zero-point terms cover, with those under 50 cm⁻¹ raised to that. The spread is that of the methods with dispersion. It isn't the whole error, since tunnelling, other paths, anharmonic motion and the other atoms' entropy are left out. None is given where a barrier is too low for the theory, or from a molecule that the method binds by under 3kT. They haven't been checked against measurements, and aren't rates of growth or etching.", "tables": [{"of": "From the surface before the step over saddle 2.", "rates": [{"celsius": 400, "log10_per_second": {"r²SCAN+rVV10": 8.4, "HSE06-D3(BJ)": 8.7, "rev-vdW-DF2": 9.5, "RPBE": 9.8}, "spread_in_decades": 1.1}, {"celsius": 550, "log10_per_second": {"r²SCAN+rVV10": 9.2, "HSE06-D3(BJ)": 9.5, "rev-vdW-DF2": 10.1, "RPBE": 10.3}, "spread_in_decades": 0.9}, {"celsius": 700, "log10_per_second": {"r²SCAN+rVV10": 9.8, "HSE06-D3(BJ)": 10.0, "rev-vdW-DF2": 10.6, "RPBE": 10.7}, "spread_in_decades": 0.8}]}, {"of": "Backwards from the path's end over saddle 2.", "rates": [{"celsius": 400, "log10_per_second": {"r²SCAN+rVV10": 7.2, "HSE06-D3(BJ)": 6.7, "rev-vdW-DF2": 6.6, "RPBE": 7.1}, "spread_in_decades": 0.6}, {"celsius": 550, "log10_per_second": {"r²SCAN+rVV10": 8.1, "HSE06-D3(BJ)": 7.8, "rev-vdW-DF2": 7.6, "RPBE": 8.1}, "spread_in_decades": 0.5}, {"celsius": 700, "log10_per_second": {"r²SCAN+rVV10": 8.8, "HSE06-D3(BJ)": 8.5, "rev-vdW-DF2": 8.4, "RPBE": 8.8}, "spread_in_decades": 0.4}]}]}, "states": {"about": "All of these are r²SCAN+rVV10's, unless a key names another method. An atom's number is its place in the cell, and a bonded neighbour is any atom within about 1.3 times the sum of the covalent radii, which at a saddle can be a mere contact. Energies count from the surface before the step, with any arriving gas far away. An imaginary wavenumber is from DFT's curvature along a direction that the optimiser's model gave, so its size is a lower limit. Bader's charges are left out where their basins were doubtful, and on a slab with covalent bonds between like atoms, where their signs can mislead. Löwdin's are on another scale, and are too positive by the electrons that their orbitals miss, as their mean shows. A slab's gap and edges are those of the whole thin slab at its k-points, surface states and underside included, so they aren't the material's own. Those points omit Γ, so they can overstate even the slab's gap, and serve only to compare states. The dipole is the whole cell's, and is positive where its positive end is on top.", "in_order": [{"state": "the surface before the step", "is": "a minimum", "energy_eV": 0.0, "bonded_neighbours_Å": {"Be73": "As10 2.25, Al7 2.34", "Al7": "Be73 2.34, As4 2.50, As19 2.52, As6 2.52"}, "bader_charges_e": {"Be73": 0.32, "Al7": 1.84}, "loewdin_charges_e": {"Be73": 1.1, "Al7": -0.12, "mean of all atoms": 0.03}, "gap_eV": {"r²SCAN+rVV10": 1.37, "HSE06-D3(BJ)": 1.74}, "band_edges_from_the_vacuum_eV": {"r²SCAN+rVV10": {"highest_filled": -5.22, "lowest_empty": -3.85}, "HSE06-D3(BJ)": {"highest_filled": -5.44, "lowest_empty": -3.7}}, "dipole_e_Å": 0.11}, {"state": "the path's start", "is": "a minimum", "energy_eV": 0.0}, {"state": "saddle 1", "is": "a saddle", "energy_eV": 0.05, "imaginary_wavenumber_per_cm": 36, "bonded_neighbours_Å": {"Be73": "Al7 2.35, As12 2.41, As10 2.63", "Al7": "Be73 2.35, As6 2.52, As19 2.52, As4 2.52"}, "loewdin_charges_e": {"Be73": 1.16, "Al7": -0.12, "mean of all atoms": 0.03}, "gap_eV": {"r²SCAN+rVV10": 1.22, "HSE06-D3(BJ)": 1.57}, "dipole_e_Å": 0.09, "other_bonds_since_the_reactants": "As12–Be73 formed"}, {"state": "intermediate 1", "is": "a minimum", "energy_eV": 0.0, "other_bonds_since_the_reactants": "As12–Be73 formed, and As10–Be73 parted"}, {"state": "saddle 2", "is": "a saddle", "energy_eV": 0.6, "imaginary_wavenumber_per_cm": 60, "bonded_neighbours_Å": {"Be73": "Al7 2.21, As19 2.25, As6 2.32", "Al7": "Be73 2.21, As4 2.42, As6 2.78, As19 2.96"}, "bader_charges_e": {"Be73": 1.48, "Al7": 0.66}, "loewdin_charges_e": {"Be73": 1.45, "Al7": -0.11, "mean of all atoms": 0.04}, "gap_eV": {"r²SCAN+rVV10": 1.1, "HSE06-D3(BJ)": 1.42}, "dipole_e_Å": 0.07, "other_bonds_since_the_reactants": "As6–Be73 and As19–Be73 formed, and As10–Be73 parted"}, {"state": "intermediate 2", "is": "a minimum", "energy_eV": 0.52, "other_bonds_since_the_reactants": "As6–Be73 and As19–Be73 formed, and As6–Al7, Al7–As19 and As10–Be73 parted"}, {"state": "saddle 3", "is": "a saddle", "energy_eV": 0.59, "imaginary_wavenumber_per_cm": 104, "bonded_neighbours_Å": {"Be73": "As6 2.12, As19 2.13, Al7 2.42", "Al7": "Be73 2.42, As4 2.47"}, "bader_charges_e": {"Be73": 1.51, "Al7": 0.64}, "loewdin_charges_e": {"Be73": 1.33, "Al7": 0.02, "mean of all atoms": 0.04}, "gap_eV": {"r²SCAN+rVV10": 1.36, "HSE06-D3(BJ)": 1.72}, "dipole_e_Å": 0.1, "other_bonds_since_the_reactants": "As6–Be73 and As19–Be73 formed, and As6–Al7, Al7–As19 and As10–Be73 parted"}, {"state": "the path's end", "is": "a minimum", "energy_eV": -0.1, "bonded_neighbours_Å": {"Be73": "As6 2.26, As4 2.26, As19 2.29", "Al7": "As19 2.88, As10 2.88, As12 2.89"}, "bader_charges_e": {"Be73": 1.53, "Al7": 0.68}, "loewdin_charges_e": {"Be73": 1.35, "Al7": 0.12, "mean of all atoms": 0.04}, "gap_eV": {"r²SCAN+rVV10": 1.56, "HSE06-D3(BJ)": 1.9}, "dipole_e_Å": 0.12, "other_bonds_since_the_reactants": "As4–Be73, As6–Be73, Al7–As10, Al7–As12 and As19–Be73 formed, and As4–Al7, As6–Al7 and As10–Be73 parted"}]}, "structures": {"about": "Positions in Å of the reacting groups and the atoms that hold them, with the vacuum along +z. The slab is periodic in its plane, so two bonded atoms may be printed a cell apart. The minima and saddles are r²SCAN+rVV10's.", "the path's start": "As4 2.02 4.03 15.53; As6 -1.89 4.16 15.58; Al7 0.13 5.65 15.38; As10 1.88 9.69 15.36; As12 -2.04 9.62 15.50; As19 -0.02 6.96 13.23; Be73 0.86 7.79 15.99", "saddle 1": "As4 1.94 4.14 15.57; As6 -1.95 4.12 15.56; Al7 -0.02 5.72 15.40; As10 1.88 9.61 15.45; As12 -1.86 9.65 15.41; As19 0.00 6.94 13.19; Be73 -0.16 8.01 15.91", "saddle 2": "As4 2.23 3.89 15.62; As6 -1.86 4.41 15.47; Al7 0.60 5.66 15.83; As10 2.04 9.62 15.53; As12 -1.95 9.42 15.40; As19 0.00 6.98 13.25; Be73 -1.24 6.62 15.09", "saddle 3": "As4 2.14 3.99 15.54; As6 -1.97 4.07 15.51; Al7 0.90 5.98 16.30; As10 2.00 9.65 15.52; As12 -2.01 9.65 15.50; As19 -0.03 7.03 13.24; Be73 -0.81 5.61 14.62", "the path's end": "As4 1.87 4.17 15.49; As6 -1.87 4.17 15.49; Al7 0.01 7.63 16.12; As10 1.93 9.66 15.43; As12 -1.93 9.65 15.42; As19 0.00 6.94 13.32; Be73 0.00 5.28 14.90"}, "run_times": ["relaxations with the learned potential PET-MAD and D3(BJ), 6 runs (73 atoms): 33 to 138 s each on 8 vCPUs (AMD EPYC).", "r²SCAN+rVV10 relaxation in our DFT code, with the learned potential PET-MAD choosing the steps, 7 runs (73 atoms): 56 to 128 s each on 16 vCPUs (AMD EPYC, Intel Xeon).", "r²SCAN+rVV10 single point in our DFT code, with a search for lower electronic states, 36 runs (73 atoms): 93 to 611 s each on 16 vCPUs (AMD EPYC, Intel Xeon).", "search for the step's paths with the learned potential PET-MAD and D3(BJ), 2 runs (73 atoms): 1,729 to 3,360 s each on 16 vCPUs (AMD EPYC, Intel Xeon).", "r²SCAN+rVV10 search for saddles and their ends in our DFT code, with the learned potential PET-MAD choosing the steps, 3 runs (73 atoms): 2,559 to 15,024 s each on 16 vCPUs (AMD EPYC, Intel Xeon).", "rev-vdW-DF2 single point in our DFT code, with a search for lower electronic states, 2 runs (73 atoms): 58 to 95 s each on 16 vCPUs (AMD EPYC, Intel Xeon).", "RPBE single point in our DFT code, with a search for lower electronic states, 2 runs (73 atoms): 40 to 86 s each on 16 vCPUs (AMD EPYC, Intel Xeon).", "HSE06-D3(BJ) single point in our DFT code, with a search for lower electronic states (73 atoms): 21 s on one H200.", "rev-vdW-DF2 single points on 4 structures in our DFT code, with a search for lower electronic states (73 atoms): 185 s on 16 vCPUs (AMD EPYC).", "RPBE single points on 4 structures in our DFT code, with a search for lower electronic states (73 atoms): 441 s on 16 vCPUs (Intel Xeon).", "HSE06-D3(BJ) single points on 4 structures in our DFT code, with a search for lower electronic states (73 atoms): 80 s on one H200.", "r²SCAN+rVV10 force constants by finite differences in our DFT code, 12 runs (73 atoms): 311 to 8,452 s each on 16 vCPUs (AMD EPYC, Intel Xeon).", "rev-vdW-DF2 single points on 7 structures in our DFT code, with a search for lower electronic states (73 atoms): 693 s on 16 vCPUs (AMD EPYC).", "RPBE single points on 7 structures in our DFT code, with a search for lower electronic states (73 atoms): 653 s on 16 vCPUs (AMD EPYC).", "HSE06-D3(BJ) single points on 7 structures in our DFT code, with a search for lower electronic states (73 atoms): 127 s on one H100.", "HSE06-D3(BJ) single point in our DFT code, with a search for lower electronic states (73 atoms): 18 s on one H100.", "ωB97M-V single point in our DFT code, with a search for lower electronic states (73 atoms): 44 s on one H100."]}